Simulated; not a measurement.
{"formula": "CeMg2H7", "space_group": "P4_12_12", "property": "orbital make-up of the electronic states", "method": {"name": "r²SCAN, with Löwdin's projections of the states", "program": "our DFT code", "known_error": "In our tests on 61 crystals, our DFT code and VASP agreed within 0.05 eV on a centre and 1 point on a share nine times in ten, but another choice of orbitals often changes a share by 10 to 60% of itself, and typically moves a centre by 0.1 eV, or by 0.3 for an early metal's d and 0.7 for a metal's p."}, "notes": ["Our DFT code projects the states on free atoms' orbitals, made orthogonal by Löwdin's method, and our own script averages over energy, so counts and shares are approximate.", "A shell's centre is the mean energy of the middle 80% of its filled states, over all its element's atoms, and its marks are the means around their 10% and 90% points. Its count includes its share of the bonds, so a formally empty shell has one too.", "Energies are from the valence-band top, and states are counted down to −12 eV, or −17 for Ce 5d. A shell may have gaps between its marks, so its centre is a mean and needn't be a level. Weight in a distant band can pull a mark far out, and the centre too.", "The shares of the highest filled and the lowest empty state are means over any states that are degenerate with them. Those within 0.3 eV can differ, since a flatter band nearby can outweigh that state.", "The rest of the states lies in shells that aren't named, such as most elements' outer s, or in no orbital, as between the atoms. Most metals' empty p shells aren't projected on, so their neighbours' counts and shares take in part of that weight.", "The d shell of Ce is wide enough to take in part of the neighbours' states, so its weight in the filled states can be too high.", "These states are calculated without spin–orbit coupling, which would split Ce 4f.", "The remaining notes are on the crystal's structure and ground state.", "r²SCAN leaves the 4f electron of trivalent Ce at the Fermi level, which can make an insulator a metal. A partly filled 4f shell has several states in r²SCAN, and a calculation can end in one that is up to 0.1 eV per atom above the lowest.", "Beside the open 4f shell of trivalent Ce, Eu or Yb, the gap in r²SCAN usually opens at the 4f levels, and was 4 to 8 times too narrow in our tests on five oxides.", "r²SCAN can choose the wrong magnetic order, or give one to a crystal that really has none."], "caution": "The crystal's structure or ground state is in some doubt; see the notes after the results.", "structure": {"cell": {"a": 6.28, "c": 9.435}, "sites": [["Ce", "4a", 0.2277, 0.2277, 0], ["Mg", "8b", 0.025, 0.7372, 0.9004], ["H", "4a", 0.7413, 0.7413, 0], ["H", "8b", 0.0352, 0.9657, 0.3793], ["H", "8b", 0.0626, 0.4285, 0.8231], ["H", "8b", 0.1614, 0.6961, 0.5046]], "relaxed_in": "r²SCAN", "starting_structure": "a calculated one from the Materials Project"}, "values": {"filled_shells": {"Ce 5d": {"electrons_per_atom": 2.1, "centre_eV": -4.38, "lower_mark_eV": -6.3, "upper_mark_eV": -2.8}, "Ce 4f": {"electrons_per_atom": 1.2, "centre_eV": -0.42, "lower_mark_eV": -2.9, "upper_mark_eV": -0.1}, "H 1s": {"electrons_per_atom": 1.4, "centre_eV": -4.47, "lower_mark_eV": -7.2, "upper_mark_eV": -2.5}}, "shares_within_0.3_eV_of_the_valence_band_top_percent": {"Ce 4f": 98, "Ce 5d": 1, "the rest": 1}, "shares_within_0.3_eV_of_the_conduction_band_bottom_percent": {"Ce 4f": 91, "Ce 5d": 5, "H 1s": 1, "the rest": 3}, "shares_of_the_highest_filled_state_percent": {"Ce 4f": 99, "the rest": 1}, "shares_of_the_lowest_empty_state_percent": {"Ce 4f": 79, "Ce 5d": 9, "H 1s": 2, "the rest": 11}, "other_spins_edge_below_the_valence_band_top_eV": 2.0, "other_spins_edge_above_the_conduction_band_bottom_eV": 0.33, "top_and_bottom_have_opposite_spins": false}, "ground_state": {"method": "r²SCAN", "program": "our DFT code", "energy_above_hull_meV_per_atom": 4, "magnetic_order": "ferromagnetic", "kind_of_order_is_decided_in_this_method": false}, "notes_on_the_results": {"notes": ["The remaining notes are on the crystal's structure and ground state.", "The magnetic order is undecided, since the lowest states are too close to rank with confidence.", "The gap depends on the order: in r²SCAN and on the same k-points, another state, with opposed spins and no net moment, has a gap that is 0.08 eV wider."]}, "run_times": {"this_property": ["Our DFT code, r²SCAN single point with density of states (40 atoms, 75 k-points, 486-point k-mesh for the density of states, spin-polarised): 2.8 min on 16 vCPUs (AMD EPYC)."]}}